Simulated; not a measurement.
{"defect": "a vacancy of O", "place": "3.4 Å into the amorphous Al₂O₃ from interface 1, orthorhombic Hf₀.₅Zr₀.₅O₂(100) under amorphous Al₂O₃", "stack": "orthorhombic Hf₀.₅Zr₀.₅O₂(100) on amorphous Al₂O₃", "series": ["the O vacancy in a stack of orthorhombic Hf₀.₅Zr₀.₅O₂(100) on amorphous Al₂O₃, by its depth at interface 1, orthorhombic Hf₀.₅Zr₀.₅O₂(100) under amorphous Al₂O₃"], "model": "The clean cell has 285 atoms and is 11.3 × 11.3 Å in the plane. It repeats 13 Å of orthorhombic Hf₀.₅Zr₀.₅O₂ and 11 Å of amorphous Al₂O₃, with no vacuum. The periodic stack has 13 Å of orthorhombic Hf₀.₅Zr₀.₅O₂(100), at its own lattice, and 11 Å of amorphous Al₂O₃, with two abrupt interfaces and no hydrogen. The crystal's longest axis is normal to the interfaces, so it is polarised along them, and not across them. The glass was melted and quenched between the crystal's faces, with springs to keep the crystal whole, on the learned potential NEP89, and then annealed on the learned potential PET-MAD, while a restraint kept the layers from polarising along the normal. This one was chosen from 8 that r²SCAN relaxed, by their energies, gaps, built-in fields and odd coordinations. It was made with Hf, of which Zr then replaced half, in an ordered pattern. r²SCAN aged it by keeping whichever of 322 local disturbances lowered it, and relaxed its atoms and its period. The disorder of so small a cell leaves a built-in field of about 0.3 V/nm in the orthorhombic Hf₀.₅Zr₀.₅O₂, in r²SCAN. It is one model of many possible local structures.", "method": "Plane-wave PAW DFT in our DFT code, with waves that fade out about a cutoff of 510 eV and end at 561, the one k-point (¼, ¼, ¼) and 0.01 eV of Gaussian smearing. The meta-GGA r²SCAN and the screened hybrid HSE06 each relaxed all the atoms, at a fixed lattice. The learned potential PET-MAD, which knows no charge, relaxed 48 starts near this site and proposed 10 forms. Rough neutral single points, and then the relaxed states' orbitals, suggested which charges could be stable with the Fermi level between about 0.2 and 5.9 eV on HSE06's scale below. No charge past ±4 was tried, nor past ±2 in a cell that differs from the clean one only by an O atom or an added H. r²SCAN relaxed the likeliest forms, and some that were built by rule, with the charge +2, +1 or 0. In each charge that it held, it also relaxed any new form among the lowest two that another learned potential found from those forms and 32 or more distortions. That search had two rounds, whose starts and forms are counted together, repeats included. The second had more and other distortions, and handed up to twice as many forms to r²SCAN. HSE06 relaxed the lowest of them and further starts, with the charge +2, +1 or 0. Each charge's lowest state was then solved again, in every functional, with a free spin and a search for lower electronic states. A charge counts only if it stays at the defect. Its periodic images are removed by this study's own solution of Komsa and Pasquarello's model, with a Gaussian charge and a fitted dipole between layers of calculated permittivity, lined up at the far atoms. As a check, HSE06 relaxed each state again in a cell of twice the area, without that search. A layer's band edges are calculated apart, in the same functional on a k-mesh, and lined up by the potential at its inner atoms. They are the bulk material's, and lack a thin layer's confinement, though a monolayer's are those of the lone sheet. A crystal's have r²SCAN's shift from spin–orbit coupling, which nothing else has, and a glass's lie in the tails of its bands. No energy has vibrations or temperature.", "known_errors": "Against 10 measured levels of dangling bonds at Si and SiC under SiO₂, HSE06 was 0.58 eV off on average (28% of the gap). That failed our check, as it did no better between like cases than predicting no change. On Si its +1/0 levels were on average 0.31 eV too low (28%), and its 0/−1 levels 0.13 eV too high (12%). On SiC those of a C adatom over a second-layer C, which may not be the measured centre, were 2.01 eV too high (62%). Against 46 measured levels of main-group defects in bulk crystals, placed in the middle of such stacks' channels, HSE06 gave a value for 43, and was 0.13 eV off on average (7% of the gap). That missed our marks, but beat predicting no change between like cases. Against 24 measured levels of transition metals placed likewise, HSE06 was 0.18 eV off on average (13% of the gap). That passed our check. Against 9 measured levels in insulators, which are less surely assigned, HSE06 gave a value for 7, and was 0.54 eV off on average (8% of the insulator's calculated gap), mostly too low. That missed our marks, but beat predicting no change between like cases. Against 36 measured valence offsets at insulators, HSE06 was 0.73 eV off on average (36% of their size), mostly too low. That missed our marks, but beat predicting no change between like cases. HSE06's isotropic hyperfine couplings were a median of 22% from 9 measured ones. That missed our marks, but beat predicting no change between like cases. A 4×4 k-mesh moved r²SCAN's formation energies of seven defects by up to 0.03 eV (about 1%) in a stack on Si that is 12 Å wide, and a Si vacancy's by 0.18 eV (about 5%) in one of 11 Å. The search for forms had one round unless the method says two, and it can miss a lower one, above all in a glass. After one round, a harder search put some charge over 0.1 eV lower in r²SCAN in 18 of 70 random defects, by 0.55 eV on average (19% of those formation energies) and up to 1.3. After two, a third round did so in 8 of 50 others, by 0.47 eV on average (23% of those formation energies) and up to 1.0. A state with fewer than two unpaired electrons had our DFT code's light search for lower electronic states, and its standard one lowered none of 180 such states. In 139 defects, VASP's r²SCAN levels on the same structures differed by 0.02 eV on average (0.8% of the first layer's HSE06 gap).", "notes": ["In HSE06's charge +2 every held start rebonded, so that the defect left the site at which it was made, or spread into the glass. A level to a charge that stayed includes that rearrangement, which needn't be undone when the carrier returns.", "No vacancy was annealed. An ionic glass can close up around an ionised one, so charge +2 may reach lower forms, which would raise its levels. In two bulk cells of amorphous IGZO, anneals gained 0.5 to 0.9 eV, though much of that may have been the glass's own ageing.", "In HSE06 the valence band of amorphous Al₂O₃ reaches into the gap of orthorhombic Hf₀.₅Zr₀.₅O₂, to 0.45 eV, so a level or a Fermi level under that lies in that band."], "conventions": "Edges, levels and orbitals count from each functional's own valence edge of orthorhombic Hf₀.₅Zr₀.₅O₂, where that layer comes nearest to the defect. A formation energy has the Fermi level there, and exchanges atoms with O₂ molecules. Atoms keep their numbers in the clean stack. The near atoms' places count from the defect's centre, with z across the layers. Each is at its periodic image nearest that, so a bond may cross the cell's edge. An IAO charge is an atom's charge in our DFT code's intrinsic atomic orbitals. A distortion includes any shift of whole layers against each other, which so small a cell can exaggerate.", "the_site_in_the_clean_stack_in_HSE06": {"atoms": [{"atom": "O238", "bonds_angstrom": ["Al 1.708", "Al 1.804", "Al 1.810"], "bond_angles_degrees": [96.7, 122.7, 133.0], "iao_charge": -0.92}], "distances_between_its_neighbours_angstrom": [2.7, 3.08, 3.23]}, "band_edges_eV": {"HSE06": {"orthorhombic Hf₀.₅Zr₀.₅O₂": {"valence": 0.0, "conduction": 5.57}, "amorphous Al₂O₃": {"valence": 0.45, "conduction": 5.89}}, "HISS": {"orthorhombic Hf₀.₅Zr₀.₅O₂": {"valence": 0.0, "conduction": 6.44}, "amorphous Al₂O₃": {"valence": 0.46, "conduction": 6.97}}, "TASK": {"orthorhombic Hf₀.₅Zr₀.₅O₂": {"valence": 0.0, "conduction": 5.2}, "amorphous Al₂O₃": {"valence": 0.56, "conduction": 6.68}}, "r²SCAN": {"orthorhombic Hf₀.₅Zr₀.₅O₂": {"valence": 0.0, "conduction": 4.45}, "amorphous Al₂O₃": {"valence": 0.55, "conduction": 4.92}}, "G₀W₀ from HSE06, in the bulk crystal, on HSE06's scale, with no like correction to the defect's levels": {"known_error": "G₀W₀'s edges aren't shown to be better than the hybrids'. It has no vertex terms or vibrations, its gap of Si is 1.41 eV, or 26% over the 1.12 measured at room temperature, and a start from r²SCAN made seven crystals' gaps 6 to 15% narrower.", "orthorhombic Hf₀.₅Zr₀.₅O₂": {"valence": -0.77, "conduction": 5.62}}}, "lowest held charges as the Fermi level rises through the gap of orthorhombic Hf₀.₅Zr₀.₅O₂": {"HSE06": ["+2", "0"], "HISS": ["+2", "0"], "TASK": ["+2", "0"], "r²SCAN": ["+2", "0"]}, "charge_transition_levels": [{"charges": "+2/+1", "eV": {"HSE06": 5.39, "HISS": 6.2, "TASK": 4.94, "r²SCAN": 4.55}, "against orthorhombic Hf₀.₅Zr₀.₅O₂": {"in the gap": ["HSE06", "HISS", "TASK"], "over the conduction edge": ["r²SCAN"]}, "in_HSE06": {"both_charges_can_be_the_lowest": false, "mass_weighted_distortion_angstrom_root_u": 9.2, "note": "The two charges differ in their bonds, so the distortion and any relaxation energy include that rebonding, which may have a barrier.", "from the edges of orthorhombic Hf₀.₅Zr₀.₅O₂, eV": {"over_valence": 5.39, "under_conduction": 0.17}, "from the edges of amorphous Al₂O₃, eV": {"over_valence": 4.94, "under_conduction": 0.5}, "at the fixed atoms of charge +1": {"vertical_level_eV": 1.96}, "eV in a cell of twice the area": 5.41}}, {"charges": "+2/0", "eV": {"HSE06": 4.66, "HISS": 5.44, "TASK": 4.29, "r²SCAN": 3.91}, "against orthorhombic Hf₀.₅Zr₀.₅O₂": {"in the gap": ["HSE06", "HISS", "TASK", "r²SCAN"]}, "in_HSE06": {"both_charges_can_be_the_lowest": true, "mass_weighted_distortion_angstrom_root_u": 10.8, "note": "The two charges differ in their bonds, so the distortion and any relaxation energy include that rebonding, which may have a barrier.", "from the edges of orthorhombic Hf₀.₅Zr₀.₅O₂, eV": {"over_valence": 4.66, "under_conduction": 0.91}, "from the edges of amorphous Al₂O₃, eV": {"over_valence": 4.2, "under_conduction": 1.24}, "eV in a cell of twice the area": 4.67}}, {"charges": "+1/0", "eV": {"HSE06": 3.92, "HISS": 4.68, "TASK": 3.63, "r²SCAN": 3.27}, "against orthorhombic Hf₀.₅Zr₀.₅O₂": {"in the gap": ["HSE06", "HISS", "TASK", "r²SCAN"]}, "in_HSE06": {"both_charges_can_be_the_lowest": false, "mass_weighted_distortion_angstrom_root_u": 4.2, "note": "The two charges differ in their bonds, so the distortion and any relaxation energy include that rebonding, which may have a barrier.", "from the edges of orthorhombic Hf₀.₅Zr₀.₅O₂, eV": {"over_valence": 3.92, "under_conduction": 1.64}, "from the edges of amorphous Al₂O₃, eV": {"over_valence": 3.47, "under_conduction": 1.97}, "at the fixed atoms of charge +1": {"vertical_level_eV": 5.6, "relaxation_energy_eV": 1.68}, "at the fixed atoms of charge 0": {"vertical_level_eV": 1.82, "relaxation_energy_eV": 2.1}, "eV in a cell of twice the area": 3.93}}], "charge_states": [{"charge": "+2", "formation_energy_eV": {"HSE06": -3.38, "HISS": -4.43, "r²SCAN": -1.59}, "in_HSE06": {"net_spin_moment_mu_B": 0, "atoms": [{"atom": "Al175", "bonds_angstrom": {"O205": 1.741, "O146": 1.786, "O242": 1.803, "O277": 1.834}, "bond_angles_degrees": [97.8, 103.4, 103.5, 111.7, 114.8, 123.1], "iao_charge": 1.35, "iao_charge_in_the_clean_stack": 1.36}, {"atom": "Al161", "bonds_angstrom": {"O141": 1.757, "O271": 1.778, "O211": 1.807, "O149": 1.807}, "bond_angles_degrees": [90.5, 95.7, 97.1, 110.3, 113.4, 145.1], "iao_charge": 1.31, "iao_charge_in_the_clean_stack": 1.31}, {"atom": "Al189", "bonds_angstrom": {"O263": 1.733, "O271": 1.772, "O247": 1.774, "O277": 1.78}, "bond_angles_degrees": [96.9, 97.2, 101.9, 107.3, 117.9, 132.0], "iao_charge": 1.38, "iao_charge_in_the_clean_stack": 1.35}, {"atom": "Hf50", "bonds_angstrom": {"O122": 1.945, "O143": 1.969, "O119": 2.026, "O235": 2.026, "O104": 2.305, "O100": 2.673}, "iao_charge": 1.58, "iao_charge_in_the_clean_stack": 1.59}, {"atom": "O140", "bonds_angstrom": {"Al154": 1.796, "Al196": 1.827, "Al167": 1.899}, "bond_angles_degrees": [95.9, 124.3, 127.8], "iao_charge": -0.91, "iao_charge_in_the_clean_stack": -0.88}, {"atom": "Al169", "bonds_angstrom": {"O229": 1.743, "O284": 1.768, "O232": 1.783, "O251": 1.786}, "bond_angles_degrees": [87.9, 100.1, 100.2, 105.2, 128.0, 139.6], "iao_charge": 1.36, "iao_charge_in_the_clean_stack": 1.32}, {"atom": "O277", "bonds_angstrom": {"Al189": 1.78, "Al158": 1.832, "Al175": 1.834}, "bond_angles_degrees": [117.7, 117.9, 123.6], "iao_charge": -0.89, "iao_charge_in_the_clean_stack": -0.91}], "distances_across_the_defect_angstrom": {"Al161–Al189": 2.91, "Al175–Al189": 3.19, "Al175–Al161": 3.36}, "new_bonds_angstrom": {"Al175–O277": 1.83}, "broken_bonds_angstrom": {"Hf50–O140": 3.03, "Al169–O277": 3.53}, "largest_move_of_a_host_atom_angstrom": {"within 5 Å": 1.64, "beyond": 0.48}, "included_correction_for_periodic_images_eV": 0.32, "near_atoms_angstrom": {"O277": [-0.27, 0.59, 0.58], "Al175": [-0.94, -1.12, 0.57], "Al189": [1.45, 0.97, 0.87], "Al161": [1.14, -0.05, -1.84], "O146": [-1.35, -1.4, -1.14], "Al158": [-1.36, 1.93, -0.02], "O271": [1.91, 1.19, -0.83], "O247": [2.09, -0.6, 1.39], "O211": [1.96, -1.46, -1.05], "O141": [-0.33, 0.5, -2.63], "O205": [-0.1, -2.48, 1.27], "O207": [-2.5, 0.97, -0.94], "O242": [-2.54, -0.75, 1.33], "Al170": [-2.0, -0.07, -2.36], "O257": [-0.03, -0.79, 3.34], "Al179": [2.89, -1.86, 0.43], "O263": [1.85, 1.85, 2.31], "Al197": [-3.53, -0.05, 0.05], "O251": [-2.45, 2.51, 1.3], "O149": [1.98, -0.17, -3.43], "O229": [-0.44, 1.87, 3.68], "Al169": [-1.88, 2.58, 3.0], "Al154": [-0.19, 4.08, -2.1], "O284": [-2.79, 1.23, 3.68], "Al196": [-2.23, -4.98, -1.05], "O143": [-0.92, -4.08, -3.74], "O232": [-1.56, 4.31, 3.32], "O140": [-1.7, 5.04, -2.22], "Al167": [-3.46, 4.4, -2.53], "O122": [-3.39, -3.26, -5.4], "Hf50": [-2.42, -4.83, -4.79], "O104": [-0.77, -4.22, -6.28], "O119": [-1.83, 4.86, -5.82], "O235": [-3.89, 5.58, -3.83], "O100": [-4.36, -5.54, -6.47]}}, "change of HSE06's formation energy in a cell of twice the area, eV": -0.04, "higher_forms_without_the_electronic_search": {"HSE06": [{"eV_higher": 0.07, "net_spin_moment_mu_B": 0, "new_bonds_angstrom": {"O131–Al165": 2.1, "O146–Al161": 2.02, "O149–Al157": 2.14, "Al153–O255": 2.17, "Al161–O265": 2.07, "Al175–O277": 1.83}, "broken_bonds_angstrom": {"O149–Al180": 2.79, "Al169–O277": 3.33}}], "r²SCAN": [{"eV_higher": 0.03, "net_spin_moment_mu_B": 0, "new_bonds_angstrom": {"O131–Al165": 2.08, "O146–Al161": 2.03, "O149–Al157": 2.12, "Al153–O255": 2.16, "Al161–O265": 2.08, "Al175–O277": 1.83}, "broken_bonds_angstrom": {"O149–Al180": 2.79, "Al169–O277": 3.32}}]}}, {"charge": "+1", "formation_energy_eV": {"HSE06": 2.01, "HISS": 1.77, "r²SCAN": 2.95}, "in_HSE06": {"net_spin_moment_mu_B": 1, "atoms": [{"atom": "Al175", "bonds_angstrom": {"O205": 1.74, "O146": 1.78, "O242": 1.814}, "bond_angles_degrees": [100.1, 112.9, 118.4], "iao_charge": 1.1, "iao_charge_in_the_clean_stack": 1.36}, {"atom": "Al161", "bonds_angstrom": {"O141": 1.778, "O271": 1.797, "O211": 1.809, "O149": 1.875}, "bond_angles_degrees": [86.8, 93.6, 99.1, 107.1, 108.7, 150.9], "iao_charge": 1.22, "iao_charge_in_the_clean_stack": 1.31}, {"atom": "Al189", "bonds_angstrom": {"O263": 1.761, "O277": 1.786, "O271": 1.817, "O247": 1.837}, "bond_angles_degrees": [90.7, 96.8, 99.5, 110.9, 127.3, 134.1], "iao_charge": 1.29, "iao_charge_in_the_clean_stack": 1.35}], "distances_across_the_defect_angstrom": {"Al161–Al189": 2.94, "Al175–Al161": 3.14, "Al175–Al189": 3.14}, "largest_move_of_a_host_atom_angstrom": {"within 5 Å": 0.32, "beyond": 0.06}, "hirshfeld_spins": {"Al175": 0.34, "Al161": 0.12, "Al189": 0.12, "O146": 0.07}, "hyperfine_couplings_MHz": [{"atom": "Al175", "isotope": "Al-27", "isotropic": 600.9, "principal_values": [569.5, 570.0, 663.1]}, {"atom": "O277", "isotope": "O-17", "isotropic": -62.1, "principal_values": [-78.6, -54.0, -53.7]}, {"atom": "Al161", "isotope": "Al-27", "isotropic": 62.7, "principal_values": [54.9, 55.2, 78.1]}, {"atom": "O146", "isotope": "O-17", "isotropic": -54.3, "principal_values": [-74.9, -44.1, -43.9]}], "localised_orbitals": [{"eV": 2.7, "spin": "up", "filling": 1.0, "share_on_the_near_atoms": 0.94, "largest_shares": {"Al175": 0.35, "Al161": 0.11, "Al189": 0.09, "O277": 0.09}}, {"eV": 5.26, "spin": "down", "filling": 0.0, "share_on_the_near_atoms": 0.84, "largest_shares": {"Al175": 0.27, "Al161": 0.11, "Al189": 0.09, "O277": 0.07}}], "included_correction_for_periodic_images_eV": 0.08, "near_atoms_angstrom": {"Al175": [-0.91, -1.22, 0.48], "Al189": [1.18, 1.07, 0.99], "Al161": [1.04, -0.09, -1.71], "O277": [-0.46, 1.73, 1.21], "O271": [1.72, 1.26, -0.74], "O146": [-1.47, -1.43, -1.2], "O247": [1.98, -0.53, 1.38], "O211": [1.99, -1.46, -1.02], "O141": [-0.36, 0.53, -2.62], "O207": [-2.44, 1.01, -0.9], "Al158": [-1.56, 2.31, -0.07], "O205": [-0.11, -2.55, 1.26], "O242": [-2.47, -0.77, 1.28], "Al170": [-2.02, -0.03, -2.36], "Al179": [2.85, -1.81, 0.5], "O257": [-0.03, -0.79, 3.33], "Al197": [-3.5, 0.0, 0.07], "O263": [1.9, 1.81, 2.42], "O149": [1.96, -0.11, -3.34]}}, "change of HSE06's formation energy in a cell of twice the area, eV": -0.01, "higher_forms_without_the_electronic_search": {"r²SCAN": [{"eV_higher": 0.23, "net_spin_moment_mu_B": 1, "new_bonds_angstrom": {"Al175–O277": 1.94}, "broken_bonds_angstrom": {"Al169–O277": 3.09}}, {"eV_higher": 0.47, "net_spin_moment_mu_B": 1, "new_bonds_angstrom": {"O146–Al172": 1.87, "O146–Al197": 1.92, "Al175–O257": 2.04, "Al175–O277": 1.87, "Al195–O217": 1.96}, "broken_bonds_angstrom": {"O146–Al175": 3.14, "O146–Al188": 2.47, "Al169–O277": 2.87}}]}}, {"charge": "0", "formation_energy_eV": {"HSE06": 5.93, "HISS": 6.45, "r²SCAN": 6.22}, "in_HSE06": {"net_spin_moment_mu_B": 0, "atoms": [{"atom": "Al175", "bonds_angstrom": {"O205": 1.769, "O146": 1.834, "O242": 1.847, "Al161": 2.6}, "bond_angles_degrees": [72.7, 96.7, 108.7, 110.7, 115.0, 140.0], "iao_charge": 0.96, "iao_charge_in_the_clean_stack": 1.36}, {"atom": "Al161", "bonds_angstrom": {"O141": 1.797, "O271": 1.798, "O211": 1.816, "Al175": 2.6}, "bond_angles_degrees": [93.6, 99.5, 103.5, 107.7, 114.3, 137.7], "iao_charge": 1.03, "iao_charge_in_the_clean_stack": 1.31}, {"atom": "Al189", "bonds_angstrom": {"O263": 1.792, "O277": 1.8, "O271": 1.838, "O247": 1.89}, "bond_angles_degrees": [85.9, 93.6, 97.8, 110.6, 121.0, 146.7], "iao_charge": 1.19, "iao_charge_in_the_clean_stack": 1.35}, {"atom": "O149", "bonds_angstrom": {"Al180": 2.025, "Hf49": 2.064, "Zr42": 2.152}, "bond_angles_degrees": [104.8, 107.1, 129.6], "iao_charge": -0.8, "iao_charge_in_the_clean_stack": -0.81}], "distances_across_the_defect_angstrom": {"Al161–Al189": 2.56, "Al175–Al161": 2.6, "Al175–Al189": 2.92}, "new_bonds_angstrom": {"Al161–Al175": 2.6}, "broken_bonds_angstrom": {"O149–Al161": 2.58}, "largest_move_of_a_host_atom_angstrom": {"within 5 Å": 0.34, "beyond": 0.09}, "localised_orbitals": [{"eV": 2.51, "spin": "both", "filling": 1.0, "share_on_the_near_atoms": 0.94, "largest_shares": {"Al175": 0.27, "Al161": 0.2, "Al189": 0.11, "O146": 0.08}}], "included_correction_for_periodic_images_eV": 0.0, "near_atoms_angstrom": {"Al161": [0.77, -0.11, -1.27], "Al175": [-0.87, -1.13, 0.47], "Al189": [1.06, 0.99, 1.03], "O271": [1.71, 1.31, -0.66], "O277": [-0.48, 1.89, 1.29], "O146": [-1.56, -1.46, -1.2], "O247": [2.07, -0.55, 1.41], "O141": [-0.31, 0.48, -2.58], "O211": [2.02, -1.41, -1.03], "O207": [-2.43, 1.03, -0.89], "Al158": [-1.58, 2.35, -0.02], "O205": [-0.14, -2.53, 1.26], "O242": [-2.48, -0.74, 1.29], "Al170": [-2.01, -0.03, -2.34], "O257": [-0.01, -0.75, 3.32], "Al179": [2.88, -1.81, 0.47], "Al197": [-3.5, 0.01, 0.06], "O263": [1.85, 1.71, 2.47], "O149": [2.05, -0.25, -3.5], "Al180": [2.39, -2.07, -2.68], "Hf49": [0.19, -0.42, -4.4], "Zr42": [3.29, 0.9, -4.83]}}, "change of HSE06's formation energy in a cell of twice the area, eV": 0.0, "higher_forms_without_the_electronic_search": {"r²SCAN": [{"eV_higher": 0.27, "net_spin_moment_mu_B": 0, "new_bonds_angstrom": {"O146–Al172": 1.86, "O146–Al197": 1.89, "Al161–Al175": 2.65, "Al175–Al189": 2.81, "Al175–O257": 2.02, "Al195–O217": 1.96}, "broken_bonds_angstrom": {"O146–Al175": 3.06, "O146–Al188": 2.61, "O149–Al161": 2.85}}]}}], "to_add_to_HSE06's_formation_energies_eV": {"with O from amorphous Al₂O₃ that is in equilibrium with the element Al": -5.0}, "agreement_of_the_functionals": {"formation_energies_of_one_sign": "3 of 3"}, "run_times": ["r²SCAN relaxation in our DFT code, 8 runs (284 to 285 atoms): 155 to 1,004 s each on 16 vCPUs (AMD EPYC, Intel Xeon, Intel Xeon 6975P-C).", "search of the defect's forms with the learned potential PET-MAD, 2 runs (284 atoms): 264 to 455 s each on 16 vCPUs (Intel Xeon).", "r²SCAN single point with a search for lower states in our DFT code (285 atoms): 318 s on 16 vCPUs (AMD EPYC).", "r²SCAN rough single points on the proposed forms in our DFT code, 2 runs (284 atoms): 113 to 244 s each on 16 vCPUs (AMD EPYC 9755).", "r²SCAN relaxation in our DFT code, 5 runs (284 to 285 atoms): 13 to 21 s each on one H100.", "relaxations with a learned potential, and not DFT, 6 runs (284 atoms): 13 to 22 s each on one shared H100.", "r²SCAN single point with a search for lower states in our DFT code, 3 runs (284 atoms): 16 to 25 s each on one H100.", "HSE06 relaxation in our DFT code (285 atoms): 685 s on 16 vCPUs (AMD EPYC).", "HSE06 single point with a search for lower states in our DFT code (285 atoms): 51 s on one H200.", "HSE06 relaxation in our DFT code, 8 runs (284 to 570 atoms): 19 to 88 s each on one H100.", "HSE06 single point with a search for lower states in our DFT code, 6 runs (284 atoms): 52 to 84 s each on one H100.", "HISS single point with a search for lower states in our DFT code, 3 runs (284 atoms): 70 to 78 s each on one H100.", "HISS single point with a search for lower states in our DFT code (285 atoms): 72 s on one H200.", "TASK single point with a search for lower states in our DFT code, 3 runs (284 atoms): 17 to 27 s each on one H100.", "TASK single point with a search for lower states in our DFT code (285 atoms): 287 s on 16 vCPUs (AMD EPYC)."]}